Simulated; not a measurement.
{"series": "Permittivity and gap: rutile TiO₂ with 2 Y for Ti and 1 O vacancy in 8 formula units, in the lowest arrangement found, as a (hkl) film at 0% biaxial strain", "what_changes": "the film's plane", "about": "These values are gathered from the members' own records, and the series may have further members that aren't given here. A pair of members is compared in the methods that have both. The methods disagree on it if two put it in opposite orders, each by more than any stated margin, and it's otherwise too close to tell if one is within that margin. Signs are counted likewise. A percentage is null where the mean size is within the margin. Agreement between methods doesn't show that they're right.", "quantities": [{"quantity": "1000 over the static permittivity normal to the film", "methods_and_checks": ["DFT in VASP at 0 K, in small ordered cells, from structures that the learned potential PET-MAD proposed. Each functional has its own relaxations. A ferroelectric cell's permittivity is that of one frozen domain. So a dopant or strain that makes it more polar can lower it here, and yet raise it at room temperature, by bringing the Curie point nearer. No such permittivity has a check against measurements. Of the checks against measurements that bear on such cells, r²SCAN+rVV10 passed 1 and missed 4, as the members' records say. It missed the check of changes with doping and alloying. A doped cell is one arrangement in one shape of cell, either of which can decide the sign of a change. Undoped rutile TiO₂ is much too soft here. Its permittivity in r²SCAN+rVV10 is about 270 along a and 440 along c, against a measured 90 and 167 at room temperature, and 115 and 251 at 4 K (Samara and Peercy). So it probably turns polar too readily with strain or dopants. In PBEsol even the stress-free crystal distorts, by its vibration at (½, ½, ¼), which the real one doesn't."], "members": [{"member": "(001)", "note": "As the cell repeats, its added Y atoms form endless sheets of sites under 4.7 Å apart. By formal charges, its ions' shifts give a polarisation in µC/cm² of 10.5 in r²SCAN+rVV10, 10.3 in PBEsol and 9.7 in the LDA.", "r²SCAN+rVV10": 22.5, "PBEsol": 22.1, "LDA": 25.2}, {"member": "(110)", "note": "As the cell repeats, its added Y atoms form endless sheets of sites under 4.7 Å apart. By formal charges, its ions' shifts give a polarisation in µC/cm² of 10.5 in r²SCAN+rVV10, 10.3 in PBEsol and 9.7 in the LDA. Its own record lists a doubt.", "r²SCAN+rVV10": 73.5, "PBEsol": 70.7, "LDA": 71.8}], "agreement": {"margin": 0.7, "all methods": {"on_each_member's_sign": {"agree": 2, "disagree": 0}, "on_each_pair's_order": {"agree": 1, "disagree": 0}}, "PBEsol against r²SCAN+rVV10": {"on_each_member's_sign": {"agree": 2, "disagree": 0}, "on_each_pair's_order": {"agree": 1, "disagree": 0}, "mean_difference": -1.6, "mean_absolute_difference_as_percent_of_the_mean_size": 3.3, "mean_absolute_difference_in_changes_between_members_as_percent_of_their_mean_size": 4.7}, "LDA against r²SCAN+rVV10": {"on_each_member's_sign": {"agree": 2, "disagree": 0}, "on_each_pair's_order": {"agree": 1, "disagree": 0}, "mean_difference": 0.5, "mean_absolute_difference_as_percent_of_the_mean_size": 4.6, "mean_absolute_difference_in_changes_between_members_as_percent_of_their_mean_size": 8.6}}}, {"quantity": "1000 over the mean static permittivity", "methods_and_checks": ["DFT in VASP at 0 K, in small ordered cells, from structures that the learned potential PET-MAD proposed. Each functional has its own relaxations. A ferroelectric cell's permittivity is that of one frozen domain. So a dopant or strain that makes it more polar can lower it here, and yet raise it at room temperature, by bringing the Curie point nearer. No such permittivity has a check against measurements. Of the checks against measurements that bear on such cells, r²SCAN+rVV10 passed 1 and missed 4, as the members' records say. It missed the check of changes with doping and alloying. A doped cell is one arrangement in one shape of cell, either of which can decide the sign of a change. Undoped rutile TiO₂ is much too soft here. Its permittivity in r²SCAN+rVV10 is about 270 along a and 440 along c, against a measured 90 and 167 at room temperature, and 115 and 251 at 4 K (Samara and Peercy). So it probably turns polar too readily with strain or dopants. In PBEsol even the stress-free crystal distorts, by its vibration at (½, ½, ¼), which the real one doesn't."], "members": [{"member": "(001)", "note": "As the cell repeats, its added Y atoms form endless sheets of sites under 4.7 Å apart. By formal charges, its ions' shifts give a polarisation in µC/cm² of 10.5 in r²SCAN+rVV10, 10.3 in PBEsol and 9.7 in the LDA.", "r²SCAN+rVV10": 29.1, "PBEsol": 28.3, "LDA": 30.8}, {"member": "(110)", "note": "As the cell repeats, its added Y atoms form endless sheets of sites under 4.7 Å apart. By formal charges, its ions' shifts give a polarisation in µC/cm² of 10.5 in r²SCAN+rVV10, 10.3 in PBEsol and 9.7 in the LDA. Its own record lists a doubt.", "r²SCAN+rVV10": 29.1, "PBEsol": 28.3, "LDA": 30.8}], "agreement": {"margin": 0.4, "all methods": {"on_each_member's_sign": {"agree": 2, "disagree": 0}, "on_each_pair's_order": {"agree": 0, "disagree": 0, "too_close_to_tell": 1}}, "PBEsol against r²SCAN+rVV10": {"on_each_member's_sign": {"agree": 2, "disagree": 0}, "on_each_pair's_order": {"agree": 0, "disagree": 0, "too_close_to_tell": 1}, "mean_difference": -0.8, "mean_absolute_difference_as_percent_of_the_mean_size": 2.7, "mean_absolute_difference_in_changes_between_members_as_percent_of_their_mean_size": null}, "LDA against r²SCAN+rVV10": {"on_each_member's_sign": {"agree": 2, "disagree": 0}, "on_each_pair's_order": {"agree": 0, "disagree": 0, "too_close_to_tell": 1}, "mean_difference": 1.7, "mean_absolute_difference_as_percent_of_the_mean_size": 5.8, "mean_absolute_difference_in_changes_between_members_as_percent_of_their_mean_size": null}}}, {"quantity": "the permittivity between fields of ±1 MV/cm normal to the film", "methods_and_checks": ["DFT in VASP at 0 K, in small ordered cells, from structures that the learned potential PET-MAD proposed. Each functional has its own relaxations. Of the checks against measurements that bear on such cells, r²SCAN+rVV10 passed none and missed 1, as the members' records say. A doped cell is one arrangement in one shape of cell, either of which can decide the sign of a change."], "members": [{"member": "(001)", "note": "As the cell repeats, its added Y atoms form endless sheets of sites under 4.7 Å apart.", "r²SCAN+rVV10": 44.4, "PBEsol": 45.4, "LDA": 39.5}, {"member": "(110)", "note": "As the cell repeats, its added Y atoms form endless sheets of sites under 4.7 Å apart. Its own record lists a doubt.", "r²SCAN+rVV10": 13.6, "PBEsol": 14.1, "LDA": 13.9}], "agreement": {"margin": 1.2, "all methods": {"on_each_member's_sign": {"agree": 2, "disagree": 0}, "on_each_pair's_order": {"agree": 1, "disagree": 0}}, "PBEsol against r²SCAN+rVV10": {"on_each_member's_sign": {"agree": 2, "disagree": 0}, "on_each_pair's_order": {"agree": 1, "disagree": 0}, "mean_difference": 0.75, "mean_absolute_difference_as_percent_of_the_mean_size": 2.6, "mean_absolute_difference_in_changes_between_members_as_percent_of_their_mean_size": 1.6}, "LDA against r²SCAN+rVV10": {"on_each_member's_sign": {"agree": 2, "disagree": 0}, "on_each_pair's_order": {"agree": 1, "disagree": 0}, "mean_difference": -2.3, "mean_absolute_difference_as_percent_of_the_mean_size": 9.0, "mean_absolute_difference_in_changes_between_members_as_percent_of_their_mean_size": 16.9}}}, {"quantity": "the gap, in eV", "methods_and_checks": ["DFT in VASP at 0 K, in small ordered cells, from structures that the learned potential PET-MAD proposed. Each functional has its own relaxations, but for the hybrids and any G₀W₀, which are on the r²SCAN+rVV10 structures. Of the checks against measurements that bear on such cells, HSE06 passed 1 and missed none, as the members' records say. A doped cell is one arrangement in one shape of cell, either of which can decide the sign of a change."], "members": [{"member": "(001)", "note": "As the cell repeats, its added Y atoms form endless sheets of sites under 4.7 Å apart.", "r²SCAN+rVV10": 2.96, "PBEsol": 2.57, "LDA": 2.54, "HSE06": 4.18, "dielectric-dependent hybrid": 4.26}, {"member": "(110)", "note": "As the cell repeats, its added Y atoms form endless sheets of sites under 4.7 Å apart. Its own record lists a doubt.", "r²SCAN+rVV10": 2.96, "PBEsol": 2.57, "LDA": 2.54, "HSE06": 4.18, "dielectric-dependent hybrid": 4.26}], "agreement": {"margin": 0.02, "all methods": {"on_each_member's_sign": {"agree": 2, "disagree": 0}, "on_each_pair's_order": {"agree": 0, "disagree": 0, "too_close_to_tell": 1}}, "PBEsol against r²SCAN+rVV10": {"on_each_member's_sign": {"agree": 2, "disagree": 0}, "on_each_pair's_order": {"agree": 0, "disagree": 0, "too_close_to_tell": 1}, "mean_difference": -0.39, "mean_absolute_difference_as_percent_of_the_mean_size": 13.2, "mean_absolute_difference_in_changes_between_members_as_percent_of_their_mean_size": null}, "LDA against r²SCAN+rVV10": {"on_each_member's_sign": {"agree": 2, "disagree": 0}, "on_each_pair's_order": {"agree": 0, "disagree": 0, "too_close_to_tell": 1}, "mean_difference": -0.42, "mean_absolute_difference_as_percent_of_the_mean_size": 14.2, "mean_absolute_difference_in_changes_between_members_as_percent_of_their_mean_size": null}, "HSE06 against r²SCAN+rVV10": {"on_each_member's_sign": {"agree": 2, "disagree": 0}, "on_each_pair's_order": {"agree": 0, "disagree": 0, "too_close_to_tell": 1}, "mean_difference": 1.22, "mean_absolute_difference_as_percent_of_the_mean_size": 41.2, "mean_absolute_difference_in_changes_between_members_as_percent_of_their_mean_size": null}, "dielectric-dependent hybrid against r²SCAN+rVV10": {"on_each_member's_sign": {"agree": 2, "disagree": 0}, "on_each_pair's_order": {"agree": 0, "disagree": 0, "too_close_to_tell": 1}, "mean_difference": 1.3, "mean_absolute_difference_as_percent_of_the_mean_size": 43.9, "mean_absolute_difference_in_changes_between_members_as_percent_of_their_mean_size": null}}}]}